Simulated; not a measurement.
{"formula": "Y2Au3Al4Si", "space_group": "P-4m2", "property": "relaxed structure and formation energy", "method": {"name": "r²SCAN", "program": "our DFT code", "known_error": "On alloys and other crystals with few anions or none in our tests, it missed measured formation enthalpies by 0.05 eV per atom and volumes by 1.5% on average. Its competing phases and elements may have used any of our builds. Put on one zero, their energies agreed within 0.13 meV per atom in nine of ten, but about one magnetic run in fifty ended in another state."}, "notes": ["A learned potential took the relaxation's first steps, and DFT finished it. No distortion of lower symmetry was looked for, except any that an order of spins or orbitals brings, so the crystal may be unstable against one.", "The values with spin–orbit coupling rest on a further run, with no atom moved. All the others leave it out. In our tests on six compounds, our DFT code and VASP differed by 0.01 eV per atom on average in the coupling's effect on the formation energy.", "The hull is built from a list of measured and predicted phases of these elements, in the same method. Most of those were relaxed by a learned potential and then loosely by DFT, which in a few left the potential's cell as it was.", "In our tests the cohesive energies of 22 transition metals missed by 0.4 eV per atom on average, and a compound carries its elements' errors in proportion.", "The states at the Fermi level are averaged over about 0.1 eV.", "A label such as Au1 counts that element's sites, in the structure's order.", "The formation energy is relative to hcp Y (ferromagnetic in r²SCAN, unlike the real metal; the moments lower that metal by about 40 meV per Y atom), fcc Au, fcc Al and diamond Si.", "Our list of phases has no other structure of this formula, so none was compared."], "values": {"formation_energy_eV_per_atom": -0.694, "energy_above_hull_meV_per_atom": 56, "cohesive_energy_eV_per_atom": 4.45, "band_gap_eV": 0.0, "states_at_fermi_level_per_eV_per_atom": 0.34, "unenhanced_sommerfeld_coefficient_mJ_per_K2_per_mol_of_atoms": 0.79, "density_g_per_cm3": 7.86, "volume_Å3_per_atom": 19.11, "magnetic_order": "none", "formation_energy_with_spin_orbit_eV_per_atom": -0.727, "band_gap_with_spin_orbit_eV": 0.0, "states_at_fermi_level_with_spin_orbit_per_eV_per_atom": 0.35, "dimensions_of_bonding": 3, "is_polar": false, "nearest_neighbours_Å": {"Au–Al": 2.43, "Al–Si": 2.56, "Y–Al": 3.22}, "neighbours": {"Y": "8 Al (4 at 3.22 and 4 at 3.44 Å), 6 Au (4 at 3.25 and 2 at 3.36 Å) and 2 Si at 3.36 Å", "Au1": "4 Al at 2.56 Å, 4 Si at 2.99 Å and 4 Y at 3.36 Å [distorted cuboctahedron]", "Au2": "5 Al (1 at 2.43 and 4 at 2.57 Å) and 4 Y at 3.25 Å", "Al1 and Al2": "4 Au at 2.57 Å, 4 Al at 2.99 Å and 4 Y at 3.44 Å [distorted cuboctahedron]", "Al3": "3 Au (1 at 2.43 and 2 at 2.56 Å), 2 Si at 2.56 Å and 4 Y at 3.22 Å", "Si": "4 Al at 2.56 Å, 4 Au at 2.99 Å and 4 Y at 3.36 Å [distorted cuboctahedron]"}, "lowest_mixture_of_other_formulas": [{"formula": "Y2Au3Al4Si2", "space_group": "Cmmm", "share_of_atoms": 0.471, "formation_energy_eV_per_atom": -0.727, "structure_is_by_analogy": true}, {"formula": "Y3Au4Al7", "space_group": "C2/m", "share_of_atoms": 0.3, "formation_energy_eV_per_atom": -0.75, "structure_is_from": "Alexandria"}, {"formula": "YAu2Al2", "space_group": "P4/nmm", "share_of_atoms": 0.196, "formation_energy_eV_per_atom": -0.786, "structure_is_by_analogy": true}, {"formula": "Y3Au2Si4", "space_group": "C2/m", "share_of_atoms": 0.032, "formation_energy_eV_per_atom": -0.88, "structure_is_from": "OQMD"}], "energy_above_that_mixture_meV_per_atom": 56}, "structure": {"cell": {"a": 4.235, "c": 10.655}, "sites": [["Y", "2g", 0, 0.5, 0.2451], ["Au", "1a", 0, 0, 0], ["Au", "2g", 0, 0.5, 0.6367], ["Al", "1c", 0.5, 0.5, 0.5], ["Al", "1d", 0, 0, 0.5], ["Al", "2g", 0, 0.5, 0.8648], ["Si", "1b", 0.5, 0.5, 0]], "relaxed_in": "r²SCAN", "before_relaxation": {"source": "a calculated one from the Alexandria database", "space_group": "P-4m2", "cell": {"a": 4.237, "c": 10.837}, "sites": [["Y", "2g", 0, 0.5, 0.2435], ["Au", "1a", 0, 0, 0], ["Au", "2g", 0, 0.5, 0.638], ["Al", "1c", 0.5, 0.5, 0.5], ["Al", "1d", 0, 0, 0.5], ["Al", "2g", 0, 0.5, 0.8641], ["Si", "1b", 0.5, 0.5, 0]]}}, "notes_on_the_results": {"notes": ["No lower state came from starting with parallel or opposed spins."]}, "run_times": {"relaxation_and_ground_state": ["The learned potential PET-MAD, first guess at the structure, which DFT may not use (10 atoms): 12 s on 4 vCPUs (AMD EPYC).", "Our DFT code, r²SCAN single point, 8 runs (10 atoms): from 8 s (216 k-points, light settings) to 24 s (196 k-points, spin-polarised, light settings) on 4 vCPUs (AMD EPYC), summing to 2.0 min.", "Our DFT code, r²SCAN single point, 4 runs (20 atoms, spin-polarised, light settings): from 15 s (98 k-points) to 22 s (108 k-points) on 16 vCPUs (AMD EPYC), summing to 74 s.", "Our DFT code, r²SCAN relaxation (10 atoms, 196 k-points, 6 steps): 22 s on 4 vCPUs (AMD EPYC).", "Our DFT code, r²SCAN relaxation (10 atoms, 432 k-points, 5 steps): 11 s on 16 vCPUs (AMD EPYC).", "Our DFT code, r²SCAN single point with band energies (10 atoms, 256 k-points, bands at 115 k-points): 11 s on 16 vCPUs (AMD EPYC).", "Our DFT code, r²SCAN single point with density of states (10 atoms, 147 k-points, 1,176-point k-mesh for the density of states): 10 s on 16 vCPUs (AMD EPYC).", "Our DFT code, r²SCAN+SOC single point with density of states (10 atoms, 147 k-points, 1,176-point k-mesh for the density of states): 29 s on 16 vCPUs (AMD EPYC).", "Together these used 46 vCPU-minutes."]}}